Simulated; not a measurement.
{"formula": "Nb2CrPt9", "space_group": "P4/mmm", "property": "magnetic moments under pressure", "method": {"name": "r²SCAN, from cells of slightly less and more volume with the shape and atoms relaxed, at 0 K", "program": "dft", "known_error": "In our tests of r²SCAN on three strongly magnetic metals, the net moment's fall with pressure was within 12% of the measured one in two of them, but three times too small in YFe₂, and in 29 crystals whose d ln m/d ln V was 1 or more, another meta-GGA found no magnetic order in half, and typically differed by a factor of two in the rest."}, "notes": ["The values leave out spin–orbit coupling.", "The remaining notes are on the crystal's structure and ground state.", "r²SCAN puts the magnetic metals Cr, Fe and Co too low in energy beside many of their compounds, so one that has been made can seem unstable, most of all where that element is among its competing phases.", "r²SCAN can give a metal moments that are too large, or that the real one lacks, and can choose the wrong order."], "caution": "The crystal's structure or ground state is in some doubt; see the notes after the results.", "structure": {"cell": {"a": 3.96, "c": 11.845}, "sites": [["Nb", "2g", 0, 0, 0.3256], ["Cr", "1a", 0, 0, 0], ["Pt", "1c", 0.5, 0.5, 0], ["Pt", "2e", 0, 0.5, 0.5], ["Pt", "2h", 0.5, 0.5, 0.3355], ["Pt", "4i", 0, 0.5, 0.1698]], "relaxed_in": "r²SCAN", "starting_structure": "a calculated one from the Alexandria database"}, "values": {"log_moment_slope_with_log_volume": 0.1, "hydrostatic_bulk_modulus_GPa": 249}, "ground_state": {"method": "r²SCAN", "program": "dft", "energy_above_hull_meV_per_atom": 19, "magnetic_order": "ferromagnetic", "kind_of_order_is_decided_in_this_method": false}, "notes_on_the_results": {"notes": ["With 2% less and more volume (steps of 0.02 in ln V), and the shape and atoms relaxed, in the same magnetic order, the pressure changes by +5.24 and −4.71 GPa, which is a bulk modulus of 249 GPa. Each 1% of volume changes a by 0.33% and c by 0.35%.", "The integral of the spin density's size, which is 0.39 μB per atom, changes by −0.22% when squeezed and by +0.20% when stretched, so d ln m/d ln V is 0.10. The net moment changes by −0.002 and +0.001 μB per formula unit.", "The remaining notes are on the crystal's structure and ground state.", "The magnetic order is undecided, since the lowest states are too close to rank with confidence."]}, "run_times": {"this_property": ["r²SCAN relaxation in a fixed cell, 5 runs (12 atoms, 486 k-points, spin-polarised): from 32 s (3 steps) to 49 s (4 steps) on 16 vCPUs (Intel Xeon), summing to 3.4 min."]}}